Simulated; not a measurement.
{"reaction": "InMe2(Me-amd) → InMe2 + Me-amd", "what": "Loss of Me-amd from (N,N'-dimethylacetamidinato)dimethylindium as a radical, in the gas", "ligands": {"Me": "methyl", "Me-amd": "N,N'-dimethylacetamidinato"}, "about": "Each species is calculated as one uncharged molecule in vacuum, in its lowest form found, whatever its form in a real solid, liquid or vapour. Molecules are chosen to fill series, and some have never been made.", "series": ["Loss of Me-amd from MMe2(Me-amd) as a radical, in the gas", "Loss of X from InMe2X as a radical, in the gas", "Loss of Me-amd from In(Me-amd)Z2 as a radical, in the gas"], "method": {"program": "The DFT code, in Gaussian basis sets, with all electrons and scalar relativity (X2C).", "structures": "Shapes, conformers and spins were searched with the learned potential OrbMol-v2. The lowest few of each spin were then relaxed in PBE0-D3(BJ), which also gave the harmonic vibrations. That used x2c-TZVPPall on C and H, and the energies' basis on other atoms.", "energies": "Single points on those structures, each with a search for lower electronic states, in x2c-TZVPPall (quadruple zeta from K on) with added diffuse functions, and with no counterpoise correction. Open shells are unrestricted, and so is a singlet where that lowers it. Each species has the spin that is lowest in ωB97M-V, which is the main method. ωB97M(2) is a double hybrid.", "CCSD(T)": "On restricted Hartree–Fock orbitals, in x2c-TZVPPall, plus MP2's change on going to x2c-QZVPPall with added diffuse functions. Hf to Hg instead have cc-pwCVTZ-PP and cc-pwCVQZ-PP, with core potentials. The valence is correlated, with any shells just under it, and the rest is frozen. It isn't extrapolated to a complete basis. Where CCSD(T)'s reference wasn't Hartree–Fock's lowest determinant, both runs of MP2 kept that reference, by maximum overlap. ", "thermal_terms": "An ideal gas at 1 bar, of rigid rotors with PBE0-D3(BJ)'s unscaled harmonic vibrations. The entropy of modes under about 100 cm⁻¹ is damped by Grimme's formula. Only one conformer counts, so entropies and free energies of floppy molecules are rough. All the methods share these terms, and the spin–orbit shift.", "charges_and_bond_orders": "Intrinsic charges and spin populations come from the DFT code's own form of intrinsic atomic orbitals, and bond orders are Wiberg–Mayer indices in similar orbitals.", "spin_orbit_coupling": "Its shift is that of self-consistent two-component PBE0, in a triple-zeta basis with spin–orbit core potentials on heavy atoms. A light degenerate radical has its first-order lowering instead, and a free F, Cl or Br atom has its hydride's shift plus that lowering (an atom's from the DFT code's built-in PBE atom)."}, "check_against_measurements": "This reaction counts as unchecked, as the check had too few cases like it. On 36 measured main-group bond enthalpies (nearly all to H, halogens or alkyls, and none of them to Ga or In), ωB97M-V is off by a mean of 10 kJ/mol (3.1%), and passes the marks that were set beforehand.", "check_of_the_search": "Of 139 random reactions that were searched again, with 2.5 times the effort and other random starts, 0 of 263 species and 2 of 32 saddles came out over 4 kJ/mol lower. The largest fall in a barrier was 41 kJ/mol (13%). The reaction enthalpies moved by a mean of 0.1 kJ/mol (0.04%). That leaves out 1 whose repeat hadn't ended.", "doubts": ["Some of these results are doubtful; see the notes after them."], "products_less_reactants": {"enthalpy_at_298_K_kJ_per_mol": {"ωB97M-V": 353.9, "PBE0-D3(BJ)": 337.3, "r²SCAN-D4": 328.7, "ωB97M(2)": 363.6, "CCSD(T)": 359.3}, "agreement": "The 5 values agree on its sign. They span 35 kJ/mol, or 10% of ωB97M-V's.", "its_parts_kJ_per_mol": {"ωB97M-V electronic energy": 368.1, "spin–orbit shift": -0.4, "PBE0-D3(BJ) zero-point energy": -13.8, "heating to 298 K": 0.0}, "PBE0-D3(BJ)_entropy_at_298_K_J_per_mol_K": 195, "ωB97M-V_Gibbs_energy_at_1_bar_kJ_per_mol": {"298 K": 296, "500 K": 254, "700 K": 212}, "D3(BJ)_dispersion's_part_of_PBE0's_value_kJ_per_mol": 12.8}, "the_broken_bond_in_PBE0-D3(BJ)": {"ligand": "Me-amd", "binds": "by 2 of its 2 possible donor atoms", "distances_Å": {"In–N": [2.226, 2.229]}, "sum_of_those_bonds'_orders": 0.94, "ligand's_intrinsic_charge_e": -0.34, "ligand's_Bader_charge_e": -0.61, "electronic_energy_to_part_the_unrelaxed_fragments_kJ_per_mol": 380, "their_relaxation_afterwards_kJ_per_mol": {"the rest": -6, "the ligand": -25}}, "ceilings_on_the_rate": {"method": "A rough ceiling, as no path was searched: the equilibrium constant, times the rate at which the two products would rejoin if every collision of hard spheres 5 Å across did so, and at most kT/h. A barrier to rejoining, a change of spin or the need to line up makes the real rate lower, perhaps by powers of ten. It's the forward rate alone, in the high-pressure limit, so a small molecule at a reactor's pressure can be far slower, and a surface far faster. The rates aren't checked against measurements, and an error of 10 kJ/mol changes one 8-fold at 300 °C. The methods share their entropies, whose error can be tenfold too, and isn't in the spread.", "200 °C": {"log10_of_the_rate_per_s": {"ωB97M-V": -18.9, "PBE0-D3(BJ)": -17.1, "r²SCAN-D4": -16.1, "ωB97M(2)": -20.0, "CCSD(T)": -19.5}, "spread_across_methods_in_powers_of_ten": 3.8, "in_ωB97M-V": {"set_by": "the products' parting", "ΔH_kJ_per_mol": 352, "log10_of_the_prefactor_of_exp(−ΔH/RT)_per_s": 20.0}}, "300 °C": {"log10_of_the_rate_per_s": {"ωB97M-V": -12.1, "PBE0-D3(BJ)": -10.6, "r²SCAN-D4": -9.8, "ωB97M(2)": -12.9, "CCSD(T)": -12.6}, "spread_across_methods_in_powers_of_ten": 3.2, "in_ωB97M-V": {"set_by": "the products' parting", "ΔH_kJ_per_mol": 352, "log10_of_the_prefactor_of_exp(−ΔH/RT)_per_s": 20.0}}, "400 °C": {"log10_of_the_rate_per_s": {"ωB97M-V": -7.2, "PBE0-D3(BJ)": -6.0, "r²SCAN-D4": -5.3, "ωB97M(2)": -8.0, "CCSD(T)": -7.7}, "spread_across_methods_in_powers_of_ten": 2.7, "in_ωB97M-V": {"set_by": "the products' parting", "ΔH_kJ_per_mol": 351, "log10_of_the_prefactor_of_exp(−ΔH/RT)_per_s": 20.0}}}, "species": [{"species": "InMe2(Me-amd)", "name": "(N,N'-dimethylacetamidinato)dimethylindium", "formula": "C6H15InN2", "spin": "singlet", "starts_relaxed": {"by the learned potential": 24, "by DFT, until clearly higher": 1}, "in_PBE0-D3(BJ)": {"bonds_to_the_centre": [{"ligand": "Me", "count": 2, "distances_Å": {"In–C": 2.154}, "bond_order": 0.84, "relaxed_force_constant_N_per_m": 191, "ligand's_intrinsic_charge_e": -0.33}, {"ligand": "Me-amd", "count": 1, "binds": "by 2 of its 2 possible donor atoms", "distances_Å": {"In–N": [2.226, 2.229]}, "sum_of_those_bonds'_orders": 0.94, "ligand's_intrinsic_charge_e": -0.34}], "angles_degrees": {"C–In–C": [131], "C–In–N": [111], "N–In–N": [60]}, "centre's_charge_e": {"intrinsic": 1.01, "Bader": 1.41}, "dipole_moment_D": 2.1, "highest_filled_level_eV": -5.78, "orbital_gap_eV": 5.42, "zero_point_energy_kJ_per_mol": 529.2, "entropy_at_298_K_J_per_mol_K": 506, "strongest_harmonic_infrared_bands_[cm⁻¹,km/mol]": [[730, 78], [1273, 79], [1436, 133], [1607, 468], [2989, 225]], "atoms_Å": "In 0.000 0.000 0.000; C 1.269 -1.522 0.845; H 1.935 -1.101 1.600; H 0.673 -2.303 1.318; H 1.872 -1.971 0.056; C -1.398 1.354 0.924; H -0.917 1.938 1.710; H -1.793 2.036 0.171; H -2.229 0.806 1.370; C -1.602 -1.408 -2.763; N -0.683 -0.573 -2.043; C 0.174 0.240 -2.634; C 0.293 0.398 -4.116; N 0.938 0.921 -1.796; C 1.924 1.857 -2.252; H -2.202 -1.972 -2.048; H -2.301 -0.838 -3.387; H -1.100 -2.142 -3.406; H 1.300 0.125 -4.441; H 0.140 1.442 -4.395; H -0.424 -0.217 -4.654; H 2.685 1.397 -2.896; H 1.489 2.698 -2.808; H 2.445 2.277 -1.392"}}, {"species": "InMe2", "name": "dimethylindium", "formula": "C2H6In", "spin": "doublet", "⟨S²⟩_in_ωB97M-V": 0.754, "starts_relaxed": {"by the learned potential": 16, "by DFT, until clearly higher": 1}, "in_PBE0-D3(BJ)": {"bonds_to_the_centre": [{"ligand": "Me", "count": 2, "distances_Å": {"In–C": 2.196}, "bond_order": 0.87, "relaxed_force_constant_N_per_m": 154, "ligand's_intrinsic_charge_e": -0.31}], "angles_degrees": {"C–In–C": [118]}, "centre's_charge_e": {"intrinsic": 0.63, "Bader": 0.77}, "centre's_intrinsic_spin_population": 0.71, "dipole_moment_D": 0.25, "highest_filled_level_eV": -4.88, "orbital_gap_eV": 2.68, "zero_point_energy_kJ_per_mol": 181.3, "entropy_at_298_K_J_per_mol_K": 340, "strongest_harmonic_infrared_bands_[cm⁻¹,km/mol]": [[467, 48], [718, 47], [3043, 39], [3134, 24], [3164, 14]], "atoms_Å": "In 0.000 0.000 0.000; C 1.225 0.946 -1.559; H 1.843 1.720 -1.097; H 1.878 0.186 -1.992; H 0.613 1.384 -2.345; C 0.968 -0.555 1.892; H 0.259 -0.539 2.718; H 1.372 -1.564 1.794; H 1.788 0.138 2.093"}}, {"species": "Me-amd", "name": "the neutral radical of the N,N'-dimethylacetamidinato ligand", "formula": "C4H9N2", "smiles": "C[N]C(C)=NC", "spin": "doublet", "⟨S²⟩_in_ωB97M-V": 0.786}], "notes_on_the_results": {"doubts": ["The DFT code warned of Me-amd in CCSD(T) (reference not lowest), so that method's value is less sure."]}, "run_times": ["search over shapes, conformers and spins, with the learned potential OrbMol-v2, 3 runs (9 to 24 atoms): 23 to 151 s each on 4 vCPUs (AMD EPYC).", "PBE0-D3(BJ) relaxations and vibrations, in the DFT code (24 atoms): 303 s on 8 vCPUs (AMD EPYC).", "single points in four functionals, with PBE0's charges and bond orders, in the DFT code (24 atoms): 187 s on 8 vCPUs (AMD EPYC).", "PBE0-D3(BJ) relaxations and vibrations, in the DFT code, 2 runs (9 to 15 atoms): 69 to 76 s each on 4 vCPUs (AMD EPYC).", "single points in four functionals, with PBE0's charges and bond orders, in the DFT code, 2 runs (9 to 15 atoms): 68 to 70 s each on 4 vCPUs (AMD EPYC).", "PBE0 single points without and with spin–orbit coupling, in the DFT code (24 atoms): 24 s on 8 vCPUs (AMD EPYC).", "CCSD(T) in a triple-zeta basis, and MP2 in a quadruple-zeta one, in the DFT code (24 atoms): 23 s on one H200.", "PBE0 single points without and with spin–orbit coupling, in the DFT code, 2 runs (9 to 15 atoms): 22 to 29 s each on 4 vCPUs (AMD EPYC).", "CCSD(T) in a triple-zeta basis, and MP2 in a quadruple-zeta one, in the DFT code (9 atoms): 49 s on 8 vCPUs (AMD EPYC).", "CCSD(T) in a triple-zeta basis, and MP2 in a quadruple-zeta one, in the DFT code, 2 runs (15 atoms): 464 to 522 s each on 16 vCPUs (AMD EPYC).", "PBE0-D3(BJ) single points of the two unrelaxed fragments, in the DFT code (9 atoms): 12 s on 8 vCPUs (AMD EPYC)."]}